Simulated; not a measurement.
{"title": "First ligand exchange, on α-cristobalite SiO₂(101) with 4.9 single silanols per nm²: SiMe₂(NMe₂)₂ binds at O–H and loses NMe₂ as HNMe₂", "sort": "first ligand exchange", "process": "Steps of this sort occur in an inhibitor's adsorption for area-selective deposition. These molecules and this surface are one of many combinations that were calculated for comparison, and need not be a working process.", "equation": "O–H* + SiMe₂(NMe₂)₂ → O–SiMe₂(NMe₂)* + HNMe₂", "notation": "A star marks what is bound to the surface. Me is methyl and NMe₂ is dimethylamido.", "surface": "α-cristobalite SiO₂(101) with 4.9 single silanols per nm²", "molecules": ["SiMe₂(NMe₂)₂, bis(dimethylamino)dimethylsilane", "HNMe₂, dimethylamine"], "series": [{"series": "on several surfaces: SiMe₂(NMe₂)₂ binds at X–H and loses NMe₂ as HNMe₂", "what_changes": "the surface", "here": "α-cristobalite SiO₂(101) with 4.9 single silanols per nm²"}, {"series": "on α-cristobalite SiO₂(101) with 4.9 single silanols per nm²: SiMe₂L₂ binds at O–H and loses L as HL", "what_changes": "the ligand L", "here": "NMe₂"}, {"series": "on α-cristobalite SiO₂(101) with 4.9 single silanols per nm²: a precursor of Si binds at O–H and loses NMe₂ as HNMe₂", "what_changes": "the rest of the precursor", "here": "SiMe₂(NMe₂)₂"}, {"series": "on α-cristobalite SiO₂(101) with 4.9 single silanols per nm²: SiMe₂(NMe₂)₂ binds at O–H and loses L as HL", "what_changes": "which ligand L reacts", "here": "NMe₂"}], "method": {"slab": "The slab was cut from the bulk crystal, with two sheets of tetrahedra. Its lowest layers are held at the bulk's places, and their cut bonds are capped with H. Its top was annealed with the learned potential PET-MAD-S 1.6, and r²SCAN+rVV10 then chose among several forms. The cell has r²SCAN+rVV10's own lattice constants. For this record DFT relaxed all but the 40 held atoms of the slab's 112 (Si₃₂H₁₆O₆₄), in a periodic cell of 12.86 by 12.86 Å at 99° (1.63 nm²) that is 27.5 Å high.", "dft": "Plane-wave PAW DFT in our DFT code, with a cutoff of 540 eV (around which the plane waves fade out), the Γ point alone, Gaussian smearing of 0.01 eV and a dipole correction. Each gas is one molecule in a box, at the same cutoff. Structures were converged on r²SCAN+rVV10's own forces, to 0.03 eV/Å unless a doubt says otherwise, by our optimiser, in which a learned potential only chooses the next point. Each energy is then a single point with a search for lower electronic states, magnetic ones included. The values in HSE06-D3(BJ), rev-vdW-DF2, RPBE and ωB97M-V are such single points on r²SCAN+rVV10's structures, and not those methods' own minima or saddles. RPBE has no dispersion term, so can put a state that dispersion binds, as it does a large adsorbed molecule, far too high.", "search": "Paths were searched with the potential PET-MAD (PET-MAD-S 1.6, learned from r²SCAN without spin), with D3(BJ) added. From 8 choices of reacting atoms it relaxed 224 poses with the bonds half made, tried to climb from 32 of them to saddles, and drove the bonds from 20 other starts, and found 32 paths, repeats included. The choices were of these sorts: at an OH bonded to one Si, with that group's own hydrogen; at an OH bonded to one Si, whose proton is passed on by an OH bonded to one Si. A second learned potential made 184 further searches for saddles and relaxed 200 poses of the adsorbed gas. The path that is given began as the second potential's proposal. 9 of the lowest paths were then tried in DFT. The record gives one that runs downhill from the gas if there is one, and otherwise the lowest, preferring those without side reactions. Each saddle has a negative curvature in DFT, and was followed down on both sides. A lower path, or another reaction altogether, may exist. Any barrier between the gas and the path's start wasn't searched for in DFT.", "clusters": "A value “on a cluster” is the slab's in ωB97M-V, plus the named method's less ωB97M-V's on C6H22N2OSi2, which is cut from each structure around the reacting atoms, with H on its 3 cut bonds. A gas is its own cluster. Those runs are our DFT code's, all-electron and scalar-relativistic, with the functionals in x2c-TZVPPall with added diffuse functions, and with no counterpoise correction. CCSD(T) is on restricted Hartree–Fock orbitals, with a frozen core and frozen natural orbitals, in x2c-TZVPPall, and MP2 adds the step to x2c-QZVPPall with diffuse functions, without extrapolating. Whatever the cluster leaves out, such as most of a molecule's binding by dispersion, stays the hybrid's. As a test of the cut, the change from r²SCAN+rVV10 to ωB97M-V in the barrier differs by 0.10 eV between cluster and slab, or 20% of that value.", "zero_point_terms": "They are harmonic, from the vibrations of 10 atoms at and around the reacting bonds, with all the others held. Each is for r²SCAN+rVV10's own states, and needn't suit a method whose value is between others. None is given for a value whose free molecule isn't wholly among those atoms.", "warnings": "The optimiser's points go through the program's interface for dynamics, which can warn of a trajectory's energy whenever the search jumps to an unrelated structure. A real change of electronic state at a given structure shows against its single point, and is then listed as a doubt."}, "known_errors": ["This sort of step missed our check against measurements. Against 4 measured apparent activation energies, of silanes with silica's OH and of water with Al–CH₃, with zero-point terms added, r²SCAN+rVV10 was off by 0.27 eV on average (31% of their mean size), and too low in 2. On the same structures the error was 0.26 eV (30%) in HSE06-D3(BJ), 0.28 eV (33%) in rev-vdW-DF2, 0.48 eV (56%) in RPBE. Of 5 differences over 0.3 eV between those cases, r²SCAN+rVV10 had the right sign in 3, and was off by 0.45 eV (55%) on average. One reference was measured in supercritical CO₂, and one is our slope through two measured rates. No barrier of a metal precursor, or on a nitride, was checked. As a rough test of energies, one molecule's ligand exchanges in r²SCAN+rVV10 released this share of a whole cycle's measured heat, which includes the film's condensation: 72% for Al₂O₃.", "In 97 random steps of this kind, searched with one potential, a second search with twice the tries found a path more than 0.1 eV lower, or one with no barrier, in 16, where barriers averaged 0.9 eV. Three slower ones hadn't ended, and neither search can find a mechanism that wasn't among its routes.", "On our structures, mostly of non-metals, VASP's single points repeated 133 of r²SCAN+rVV10's barriers to 0.008 eV on average (1% of their mean size), and 159 reaction energies to 0.012 eV (1%). A finer k-mesh moved such values by under 0.01 eV on average (under 1%), and by 0.17 eV at most.", "Energies are electronic ones, extrapolated to no smearing, with no zero-point, thermal or entropy terms and no spin–orbit coupling. They hold for this slab and coverage, and the slab's size wasn't varied for this case."], "doubts": ["Some of these results are doubtful; see the notes after them."], "reacting_bonds": {"site_and_mechanism": "at an OH bonded to one Si, with that group's own hydrogen", "bonds_to_form": ["H109–N132", "Si113–O105"], "bonds_to_break": ["O105–H109"], "bonds_free_to_break_or_stay": ["Si113–N132"]}, "outcome": "Two saddles were found on the path.", "values": [{"quantity": "barrier", "definition": "The energy of saddle 2 less that of the adsorbed complex. It's the path's largest rise from a minimum to a later saddle. The path itself starts 0.08 eV above the latter, and no barrier between those two was calculated.", "eV": {"r²SCAN+rVV10": 0.52, "CCSD(T) on a cluster": 0.48, "HSE06-D3(BJ)": 0.59, "rev-vdW-DF2": 0.51, "RPBE": 0.69, "ωB97M-V": 0.44}, "agreement": "The slab's 4 methods with dispersion span 0.15 eV, or 29% of r²SCAN+rVV10's value.", "zero_point_term_to_add_eV": {"r²SCAN+rVV10": 0.04}}, {"quantity": "saddle's energy from the gas", "definition": "The energy of saddle 2 less that of the reactants apart. It's negative where the saddle lies below the gas's level.", "eV": {"r²SCAN+rVV10": -0.48, "CCSD(T) on a cluster": -0.5, "HSE06-D3(BJ)": -0.41, "rev-vdW-DF2": -0.4, "RPBE": 0.83, "ωB97M-V": -0.53}, "agreement": "The slab's 4 methods with dispersion agree on the sign, and span 0.13 eV, or 27% of r²SCAN+rVV10's value. RPBE, without dispersion, has the opposite sign to r²SCAN+rVV10."}, {"quantity": "reverse barrier", "definition": "The energy of saddle 2 less that of the path's end. It's the largest such rise on the way back from the path's end.", "eV": {"r²SCAN+rVV10": 0.01, "CCSD(T) on a cluster": 0.01, "HSE06-D3(BJ)": 0.01, "rev-vdW-DF2": -0.03, "RPBE": -0.07, "ωB97M-V": 0.0}, "agreement": "The slab's 4 methods with dispersion lie on both sides of zero, and span 0.04 eV.", "zero_point_term_to_add_eV": {"r²SCAN+rVV10": -0.02}}, {"quantity": "largest rise", "definition": "Each method's own largest rise from one state to a later one, between the reactants and the products, among the states that it calculated. In r²SCAN+rVV10 it's from the adsorbed complex to saddle 2.", "eV": {"r²SCAN+rVV10": 0.52, "CCSD(T) on a cluster": 0.48, "HSE06-D3(BJ)": 0.59, "rev-vdW-DF2": 0.53, "RPBE": 0.89, "ωB97M-V": 0.44}, "agreement": "The slab's 4 methods with dispersion span 0.15 eV, or 29% of r²SCAN+rVV10's value.", "zero_point_term_to_add_eV": {"r²SCAN+rVV10": 0.04}}, {"quantity": "adsorption energy", "definition": "The energy of the adsorbed complex less that of the reactants apart. It's negative where the gas binds, before it reacts. Only places near the reacting sites were searched.", "eV": {"r²SCAN+rVV10": -1.0, "CCSD(T) on a cluster": -0.98, "HSE06-D3(BJ)": -1.0, "rev-vdW-DF2": -0.91, "RPBE": 0.14, "ωB97M-V": -0.97}, "agreement": "The slab's 4 methods with dispersion agree on the sign, and span 0.09 eV, or 9% of r²SCAN+rVV10's value. RPBE, without dispersion, has the opposite sign to r²SCAN+rVV10."}, {"quantity": "reaction energy", "definition": "The energy of the products apart less that of the reactants apart. It's negative where the step releases energy. The surface after was relaxed from this path's end, and may not be in its lowest form.", "eV": {"r²SCAN+rVV10": -0.97, "CCSD(T) on a cluster": -1.01, "HSE06-D3(BJ)": -1.06, "rev-vdW-DF2": -0.9, "RPBE": -0.61, "ωB97M-V": -1.0}, "agreement": "The slab's 4 methods with dispersion agree on the sign, and span 0.16 eV, or 16% of r²SCAN+rVV10's value. RPBE, without dispersion, has the same sign as r²SCAN+rVV10."}, {"quantity": "reaction energy to the lowest product found", "definition": "The same equation's energy, to the lowest product of a separate search over sites and conformers, which a learned potential proposed and DFT relaxed. No path to that product was calculated. This case's series take this value. Its route or site, before it relaxed: at an OH bonded to one Si, with that group's own hydrogen. In it O105 is bonded to Si81 and Si113; Si113 is bonded to O105, N132, C114 and C118.", "eV": {"r²SCAN+rVV10": -1.34, "HSE06-D3(BJ)": -1.36, "rev-vdW-DF2": -1.26, "RPBE": -0.79, "ωB97M-V": -1.28}, "agreement": "The slab's 4 methods with dispersion agree on the sign, and span 0.10 eV, or 7% of r²SCAN+rVV10's value. RPBE, without dispersion, has the same sign as r²SCAN+rVV10."}, {"quantity": "reaction energy before anything leaves", "definition": "The energy of the path's end less that of the reactants apart.", "eV": {"r²SCAN+rVV10": -0.49, "CCSD(T) on a cluster": -0.51, "HSE06-D3(BJ)": -0.42, "rev-vdW-DF2": -0.37, "RPBE": 0.89, "ωB97M-V": -0.53}, "agreement": "The slab's 4 methods with dispersion agree on the sign, and span 0.16 eV, or 33% of r²SCAN+rVV10's value. RPBE, without dispersion, has the opposite sign to r²SCAN+rVV10."}, {"quantity": "desorption energy of what leaves", "definition": "The energy of the products apart less that of the path's end. It includes the surface's relaxation afterwards, and no barrier to it was searched for.", "eV": {"r²SCAN+rVV10": -0.48, "CCSD(T) on a cluster": -0.5, "HSE06-D3(BJ)": -0.64, "rev-vdW-DF2": -0.52, "RPBE": -1.5, "ωB97M-V": -0.47}, "agreement": "The slab's 4 methods with dispersion agree on the sign, and span 0.17 eV, or 35% of r²SCAN+rVV10's value. RPBE, without dispersion, has the same sign as r²SCAN+rVV10."}], "notes": ["Where two minima follow each other on the path, the saddle between them wasn't located. They can differ in conformation or in bonding.", "No rate is given, since the barrier or the vibrations that were calculated don't support one."], "states": {"about": "All of these are r²SCAN+rVV10's, unless a key names another method. An atom's number is its place in the cell, and a bonded neighbour is any atom within about 1.3 times the sum of the covalent radii, which at a saddle can be a mere contact. Energies count from the surface before the step, with any arriving gas far away. An imaginary wavenumber is from DFT's curvature along a direction that the optimiser's model gave, so its size is a lower limit. Stiff vibrations are the harmonic ones above 1300 cm⁻¹, of the atoms around the reacting bonds alone. A slab's gap and edges are those of the whole thin slab at its k-points, surface states and underside included, so they aren't the material's own. Where a molecule has no bound empty level, its LUMO is a state of its box. The dipole is the whole cell's, and is positive where its positive end is on top.", "in_order": [{"state": "the surface before the step", "is": "a minimum", "lengths_Å": {"O105–H109": 0.96}, "stiff_vibrations_per_cm": [3799], "bonded_neighbours_Å": {"O105": "H109 0.96, Si81 1.63", "H109": "O105 0.96"}, "bader_charges_e": {"O105": -1.45, "H109": 0.62}, "gap_eV": {"r²SCAN+rVV10": 6.72, "HSE06-D3(BJ)": 7.77}, "band_edges_from_the_vacuum_eV": {"r²SCAN+rVV10": {"highest_filled": -8.31, "lowest_empty": -1.59}, "HSE06-D3(BJ)": {"highest_filled": -9.17, "lowest_empty": -1.4}}, "dipole_e_Å": -0.08}, {"state": "the arriving gas", "is": "a molecule of SiC₆H₁₈N₂", "lengths_Å": {"Si113–N132": 1.72}, "bonded_neighbours_Å": {"Si113": "N123 1.72, N132 1.72, C114 1.87, C118 1.87", "N132": "C131 1.45, C133 1.45, Si113 1.72"}, "bader_charges_e": {"Si113": 3.08, "N132": -1.53}, "homo_lumo_gap_eV": {"r²SCAN+rVV10": 4.71, "HSE06-D3(BJ)": 5.07}}, {"state": "the adsorbed complex", "is": "a minimum off the path, the lowest that was found with the gas whole, which may lie at another site", "energy_eV": -1.0, "lengths_Å": {"Si113–N132": 1.78, "N132–H102": 1.6, "N132–O98": 2.62}, "stiff_vibrations_per_cm": [3811], "bonded_neighbours_Å": {"O98": "H102 1.04, Si74 1.61", "H102": "O98 1.04", "Si113": "N123 1.71, N132 1.78, C118 1.86, C114 1.87", "N132": "C131 1.47, C133 1.47, Si113 1.78"}, "bader_charges_e": {"O98": -1.52, "H102": 0.62, "Si113": 3.07, "N132": -1.46, "sum over the atoms from the gas": 0.11}, "gap_eV": {"r²SCAN+rVV10": 4.15, "HSE06-D3(BJ)": 5.0}, "dipole_e_Å": 0.39}, {"state": "the path's start", "is": "a minimum", "energy_eV": -0.91, "lengths_Å": {"H109–N132": 1.53, "Si113–O105": 3.57, "O105–H109": 1.06, "Si113–N132": 1.79}}, {"state": "saddle 1", "is": "a saddle", "energy_eV": -0.88, "lengths_Å": {"H109–N132": 1.25, "Si113–O105": 3.49, "O105–H109": 1.24, "Si113–N132": 1.82}, "angles_deg": {"O105–H109–N132": 176, "Si113–N132–H109": 106, "H109–O105–Si113": 29, "N132–Si113–O105": 43}, "imaginary_wavenumber_per_cm": 336, "stiff_vibrations_per_cm": [1439, 1581], "bonded_neighbours_Å": {"O105": "H109 1.24, Si81 1.59", "H109": "O105 1.24, N132 1.25", "Si113": "N123 1.71, N132 1.82, C114 1.85, C118 1.86", "N132": "H109 1.25, C131 1.48, C133 1.48, Si113 1.82"}, "bader_charges_e": {"O105": -1.55, "H109": 0.57, "Si113": 3.06, "N132": -1.43}, "gap_eV": {"r²SCAN+rVV10": 4.54, "HSE06-D3(BJ)": 5.33}, "dipole_e_Å": 0.7}, {"state": "intermediate 1", "is": "a minimum", "energy_eV": -0.89, "lengths_Å": {"H109–N132": 1.15, "Si113–O105": 3.54, "O105–H109": 1.38, "Si113–N132": 1.84}}, {"state": "intermediate 2", "is": "a minimum", "energy_eV": -0.89, "lengths_Å": {"H109–N132": 1.14, "Si113–O105": 3.47, "O105–H109": 1.41, "Si113–N132": 1.84}}, {"state": "saddle 2", "is": "a saddle", "energy_eV": -0.48, "lengths_Å": {"H109–N132": 1.02, "Si113–O105": 2.17, "O105–H109": 2.11, "Si113–N132": 1.95}, "angles_deg": {"O105–H109–N132": 103, "Si113–N132–H109": 105, "H109–O105–Si113": 69, "N132–Si113–O105": 76}, "imaginary_wavenumber_per_cm": 48, "stiff_vibrations_per_cm": [1441, 3409], "bonded_neighbours_Å": {"O105": "Si81 1.59, Si113 2.17", "H109": "N132 1.02", "Si113": "N123 1.77, N132 1.95, C118 1.87, C114 1.87, O105 2.17", "N132": "H109 1.02, C131 1.48, C133 1.49, Si113 1.95"}, "bader_charges_e": {"O105": -1.62, "H109": 0.44, "Si113": 3.03, "N132": -1.27}, "gap_eV": {"r²SCAN+rVV10": 3.88, "HSE06-D3(BJ)": 4.73}, "dipole_e_Å": 0.44}, {"state": "the path's end", "is": "a minimum", "energy_eV": -0.49, "lengths_Å": {"H109–N132": 1.02, "Si113–O105": 1.97, "O105–H109": 2.18, "Si113–N132": 1.98}, "stiff_vibrations_per_cm": [1439, 3422], "bonded_neighbours_Å": {"O105": "Si81 1.59, Si113 1.97", "H109": "N132 1.02", "Si113": "N123 1.79, N132 1.98, C118 1.88, C114 1.89, O105 1.97", "N132": "H109 1.02, C131 1.48, C133 1.49, Si113 1.98"}, "bader_charges_e": {"O105": -1.65, "H109": 0.42, "Si113": 3.06, "N132": -1.24}, "gap_eV": {"r²SCAN+rVV10": 3.51, "HSE06-D3(BJ)": 4.37}, "dipole_e_Å": 0.27}, {"state": "the surface after the step", "is": "a minimum", "lengths_Å": {"Si113–O105": 1.69}, "bonded_neighbours_Å": {"O105": "Si81 1.62, Si113 1.69", "Si113": "O105 1.69, N123 1.70, C118 1.86, C114 1.86"}, "bader_charges_e": {"O105": -1.69, "Si113": 3.11}, "gap_eV": {"r²SCAN+rVV10": 4.0, "HSE06-D3(BJ)": 4.9}, "band_edges_from_the_vacuum_eV": {"r²SCAN+rVV10": {"highest_filled": -5.38, "lowest_empty": -1.37}, "HSE06-D3(BJ)": {"highest_filled": -6.07, "lowest_empty": -1.17}}, "dipole_e_Å": 0.13}, {"state": "the leaving gas", "is": "a molecule of C₂H₇N", "lengths_Å": {"H109–N132": 1.01}, "stiff_vibrations_per_cm": [1477, 3517], "bonded_neighbours_Å": {"H109": "N132 1.01", "N132": "H109 1.01, C131 1.45, C133 1.45"}, "bader_charges_e": {"H109": 0.34, "N132": -1.03}, "homo_lumo_gap_eV": {"r²SCAN+rVV10": 5.15, "HSE06-D3(BJ)": 5.61}}]}, "structures": {"about": "Positions in Å of the reacting groups and the atoms that hold them, with the vacuum along +z. The slab is periodic in its plane, so two bonded atoms may be printed a cell apart. The minima and saddles are r²SCAN+rVV10's.", "the path's start": "Si81 5.03 12.21 12.76; O105 4.83 11.45 14.16; H109 5.48 11.74 14.94; Si113 5.81 13.51 16.90; C114 5.11 14.64 15.61; H115 4.24 14.18 15.14; H116 4.78 15.58 16.05; H117 5.81 14.88 14.81; C118 4.48 12.88 18.04; H119 3.94 13.73 18.47; H120 4.85 12.26 18.86; H121 3.75 12.28 17.48; C122 7.80 15.45 17.22; N123 7.03 14.35 17.78; C124 7.68 13.75 18.92; H125 7.96 16.22 17.98; H126 8.79 15.12 16.86; H127 7.28 15.91 16.38; H128 8.66 13.33 18.66; H129 7.07 12.94 19.34; H130 7.84 14.49 19.71; C131 6.52 10.79 16.77; N132 6.47 12.07 16.06; C133 7.77 12.34 15.43; H134 5.54 10.53 17.16; H135 7.24 10.80 17.60; H136 6.83 10.01 16.08; H137 7.78 13.34 14.98; H138 7.96 11.62 14.64; H139 8.59 12.29 16.16", "saddle 1": "Si81 5.00 12.19 12.77; O105 4.79 11.42 14.15; H109 5.62 11.68 15.03; Si113 5.78 13.27 16.93; C114 5.19 14.53 15.71; H115 4.33 14.14 15.15; H116 4.88 15.44 16.22; H117 5.95 14.81 14.97; C118 4.37 12.55 17.91; H119 3.81 13.36 18.39; H120 4.67 11.84 18.68; H121 3.68 12.04 17.23; C122 7.87 15.01 17.52; N123 6.99 13.93 17.94; C124 7.48 13.25 19.12; H125 7.98 15.74 18.32; H126 8.87 14.64 17.26; H127 7.46 15.53 16.65; H128 8.46 12.78 18.95; H129 6.79 12.47 19.43; H130 7.59 13.95 19.96; C131 6.49 10.56 16.63; N132 6.44 11.87 15.96; C133 7.76 12.20 15.38; H134 5.49 10.25 16.92; H135 7.15 10.58 17.50; H136 6.89 9.82 15.92; H137 7.76 13.21 14.97; H138 7.98 11.50 14.56; H139 8.54 12.12 16.14", "saddle 2": "Si81 5.00 12.14 12.80; O105 4.80 11.29 14.12; H109 6.47 10.22 14.86; Si113 5.00 11.53 16.27; C114 4.67 13.33 15.86; H115 3.78 13.38 15.23; H116 4.49 13.93 16.75; H117 5.47 13.79 15.28; C118 3.67 10.22 16.39; H119 3.05 10.39 17.27; H120 4.10 9.22 16.48; H121 3.03 10.19 15.51; C122 6.25 12.79 18.47; N123 5.43 11.71 17.98; C124 5.21 10.74 19.03; H125 5.78 13.29 19.33; H126 7.24 12.44 18.82; H127 6.42 13.55 17.71; H128 6.16 10.35 19.45; H129 4.64 9.88 18.68; H130 4.66 11.19 19.87; C131 7.18 9.70 16.72; N132 6.67 10.70 15.74; C133 7.74 11.69 15.43; H134 6.39 8.98 16.94; H135 7.46 10.23 17.62; H136 8.03 9.19 16.28; H137 7.40 12.35 14.64; H138 8.64 11.17 15.12; H139 7.95 12.26 16.33", "the path's end": "Si81 5.03 12.14 12.80; O105 4.88 11.28 14.13; H109 6.57 10.10 14.85; Si113 4.94 11.47 16.09; C114 4.58 13.30 15.79; H115 3.72 13.38 15.11; H116 4.34 13.84 16.70; H117 5.39 13.82 15.28; C118 3.62 10.14 16.21; H119 2.90 10.38 17.00; H120 4.06 9.17 16.47; H121 3.08 9.97 15.29; C122 6.09 12.72 18.37; N123 5.30 11.63 17.84; C124 5.03 10.68 18.89; H125 5.57 13.23 19.20; H126 7.05 12.38 18.78; H127 6.30 13.47 17.62; H128 5.95 10.29 19.36; H129 4.47 9.82 18.52; H130 4.44 11.14 19.70; C131 7.17 9.69 16.76; N132 6.70 10.63 15.72; C133 7.75 11.64 15.44; H134 6.39 8.96 16.97; H135 7.39 10.25 17.66; H136 8.06 9.18 16.40; H137 7.44 12.27 14.61; H138 8.69 11.13 15.19; H139 7.90 12.24 16.33"}, "notes_on_the_results": {"doubts": ["The products apart lie below the path's end, so the surface or the molecule has rearranged, and the desorption energy is no plain binding energy.", "At the path's end what is to leave is still bonded to an overfull atom (Si113–N132). No sound way on from there was found, so a higher saddle may follow."]}, "run_times": ["search for the step's paths with the learned potential PET-MAD and D3(BJ) (139 atoms): 5,413 s on 16 vCPUs (AMD EPYC).", "first guesses at the step's saddles with the learned potential PET-MAD and D3(BJ) (139 atoms): 473 s on 16 vCPUs (AMD EPYC).", "searches for saddles and their ends with a learned potential, and not DFT, 3 runs (139 atoms): 38 to 255 s each on one shared H100.", "turning groups about their bonds, with no energies: 2 s on 4 vCPUs (AMD EPYC).", "relaxations with a learned potential, and not DFT, 2 runs (129 to 139 atoms): 60 to 65 s each on one shared H100.", "checks of the proposed structures with the learned potential PET-MAD and D3(BJ), 2 runs (139 atoms): 62 to 454 s each on 8 vCPUs (AMD EPYC).", "r²SCAN+rVV10 relaxation in our DFT code, with the learned potential PET-MAD choosing the steps, 11 runs (112 to 139 atoms): 39 to 195 s each on 16 vCPUs (AMD EPYC).", "r²SCAN+rVV10 single point in our DFT code, with a search for lower electronic states, 17 runs (112 to 139 atoms): 43 to 97 s each on 16 vCPUs (AMD EPYC).", "r²SCAN+rVV10 relaxation of a molecule in our DFT code, with the learned potential PET-MAD choosing the steps, 3 runs (10 to 27 atoms): 21 to 38 s each on 8 vCPUs (AMD EPYC).", "r²SCAN+rVV10 single point of a molecule in our DFT code, with a search for lower electronic states, 3 runs (10 to 27 atoms): 19 to 40 s each on 8 vCPUs (AMD EPYC).", "r²SCAN+rVV10 search for saddles and their ends in our DFT code, with the learned potential PET-MAD choosing the steps, 2 runs (139 atoms): 1,517 to 3,939 s each on 16 vCPUs (Intel Xeon).", "search for the lowest product with the learned potential PET-MAD and D3(BJ) (139 atoms): 748 s on 16 vCPUs (Intel Xeon).", "rev-vdW-DF2 single point in our DFT code, with a search for lower electronic states, 2 runs (112 to 129 atoms): 34 to 61 s each on 16 vCPUs (AMD EPYC).", "RPBE single point in our DFT code, with a search for lower electronic states, 2 runs (112 to 129 atoms): 29 to 48 s each on 16 vCPUs (AMD EPYC).", "HSE06-D3(BJ) single point in our DFT code, with a search for lower electronic states, 2 runs (112 to 129 atoms): 15 to 18 s each on one H200.", "ωB97M-V single point in our DFT code, with a search for lower electronic states, 2 runs (112 to 129 atoms): 27 to 29 s each on one H200.", "rev-vdW-DF2 single point of a molecule in our DFT code, with a search for lower electronic states, 2 runs (10 to 27 atoms): 15 to 29 s each on 8 vCPUs (AMD EPYC).", "RPBE single point of a molecule in our DFT code, with a search for lower electronic states, 2 runs (10 to 27 atoms): 8 to 18 s each on 8 vCPUs (AMD EPYC).", "HSE06-D3(BJ) single point of a molecule in our DFT code, with a search for lower electronic states (27 atoms): 12 s on one H200.", "ωB97M-V single point of a molecule in our DFT code, with a search for lower electronic states (27 atoms): 15 s on one H200.", "HSE06-D3(BJ) single point of a molecule in our DFT code, with a search for lower electronic states (10 atoms): 19 s on 8 vCPUs (AMD EPYC).", "ωB97M-V single point of a molecule in our DFT code, with a search for lower electronic states (10 atoms): 45 s on 8 vCPUs (AMD EPYC).", "rev-vdW-DF2 single points on 5 structures in our DFT code, with a search for lower electronic states (139 atoms): 342 s on 16 vCPUs (AMD EPYC).", "RPBE single points on 5 structures in our DFT code, with a search for lower electronic states (139 atoms): 171 s on 16 vCPUs (AMD EPYC).", "HSE06-D3(BJ) single points on 5 structures in our DFT code, with a search for lower electronic states (139 atoms): 63 s on one H200.", "ωB97M-V single points on 5 structures in our DFT code, with a search for lower electronic states (139 atoms): 134 s on one H200.", "r²SCAN+rVV10 force constants by finite differences in our DFT code, 6 runs (112 to 139 atoms): 117 to 695 s each on 16 vCPUs (AMD EPYC, Intel Xeon).", "r²SCAN+rVV10 force constants by finite differences in our DFT code, 2 runs (10 to 27 atoms): 69 to 338 s each on 8 vCPUs (AMD EPYC).", "single points of a molecule or a capped cluster in HSE06-D3(BJ), ωB97M-V, r²SCAN+rVV10, in a triple-zeta basis, in our DFT code, 8 runs (6 to 33 atoms): 3 to 43 s each on 8 vCPUs (AMD EPYC, Intel Xeon).", "CCSD(T) of a molecule or a capped cluster in a triple-zeta basis, with MP2 in a quadruple-zeta one, in our DFT code, 2 runs (6 to 10 atoms): 7 to 10 s each on 8 vCPUs (AMD EPYC).", "CCSD(T) of a molecule or a capped cluster in a triple-zeta basis, with MP2 in a quadruple-zeta one, in our DFT code, 2 runs (23 to 27 atoms): 172 to 253 s each on 16 vCPUs (AMD EPYC).", "CCSD(T) of a molecule or a capped cluster in a triple-zeta basis, with MP2 in a quadruple-zeta one, in our DFT code, 4 runs (33 atoms): 206 to 259 s each on 32 vCPUs (AMD EPYC)."]}